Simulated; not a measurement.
{"formula": "Pd5ZnSe", "space_group": "P4/mmm", "property": "surface energy and work function", "of": {"face": "(1 0 1)", "termination": "half a plane of Pd, with Pd at 0.79 Å and Pd at 0.93 Å beneath it as cut"}, "method": {"name": "r²SCAN on a slab", "program": "dft", "known_error": "In our r²SCAN tests, work functions were 0.2 eV too low on average and up to 0.7 (37 faces of 16 crystals), and five elements' mean surface energies within 21% of measurement; compounds' are untested."}, "notes": ["The surface stress is rough: in our test on one face of a metal, it went from 0.8 to 1.9 N/m with the mesh and the thickness.", "The cut leaves half of one plane on each side, and a face that ends in a whole plane can have very different values.", "The cut breaks 28.3 Pd–Pd (2.74 to 3.21 Å), 12.6 Pd–Zn (2.74 to 2.80 Å) and 6.3 Pd–Se (2.55 Å) bonds per nm², for the two new faces together.", "The slab is bare and stoichiometric. A learned potential (PET-OMat) chose its cut and starting positions, from which r²SCAN relaxed it. A reconstruction may have been missed, and no other thickness was tried."], "structure": {"cell": {"a": 3.955, "c": 6.997}, "sites": [["Pd", "1a", 0, 0, 0], ["Pd", "4i", 0, 0.5, 0.2708], ["Zn", "1c", 0.5, 0.5, 0], ["Se", "1b", 0, 0, 0.5]], "relaxed_in": "r²SCAN", "starting_structure": "a calculated one from the Materials Project", "slab": {"atoms": 56, "thickness_A": 13.8, "surface_cell": {"a": 3.96, "b": 16.07, "gamma": 90.0}}}, "values": {"surface_energy_J_per_m2": 1.25, "work_function_eV": 4.59, "tensile_surface_stress_averaged_over_directions_N_per_m": 0.8, "outer_atoms_move_out_from_slab_middle_A": {"Pd": -0.25}}, "ground_state": {"method": "r²SCAN", "program": "dft", "energy_above_hull_meV_per_atom": 0, "magnetic_order": "none"}, "notes_on_the_results": {"notes": ["Another cut of this face gives 1.27 J/m², as the mean of its two sides."]}, "run_times": {"this_property": ["The learned potential PET-OMat, first guess at the structure, which DFT may not use (7 atoms): 13 s on 4 vCPUs (AMD EPYC).", "The learned potential PET-OMat, screening and relaxations of candidate slabs, 3 runs (at most 112 atoms): from 46 s (1 face) to 3.0 min (13 faces) on 16 vCPUs, summing to 4.6 min.", "r²SCAN relaxation in a fixed cell, 5 runs (cell with vacuum): from 23 s (28 atoms, 49 k-points, 4 steps) to 1.9 min (56 atoms, 30 k-points, 5 steps) on 16 vCPUs (AMD EPYC), summing to 5.7 min.", "r²SCAN single point, 8 runs: from 23 s (28 atoms, 100 k-points, cell with vacuum) to 1.9 min (56 atoms, 56 k-points, cell with vacuum) on 16 vCPUs (AMD EPYC), summing to 7.3 min.", "r²SCAN single point, 2 runs (7 atoms): 31 s (1,904 k-points) and 45 s (1,862 k-points) on 4 vCPUs (AMD EPYC).", "Together these used 4.8 vCPU-hours.", "These runs were for 5 cuts of its faces together."]}}